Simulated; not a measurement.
{"formula": "Ca5MgNi4", "space_group": "C2/m", "property": "electric field gradients and quadrupole couplings", "method": {"name": "r²SCAN", "program": "our DFT code", "known_error": "In our tests on 74 crystals, 83 quadrupole couplings of various elements lay typically 10% from the measured ones, and within 25% four times in five, though small ones can be far off."}, "notes": ["The gradients are for atoms at rest. Vzz is the tensor's principal value of largest size. A coupling is the size of eQVzz/h, for the isotope's tabulated quadrupole moment Q (Stone, IAEA, INDC(NDS)-0833, 2021). A site's number counts its element's sites in the structure's order."], "caution": "Some of these results are doubtful; see the notes after them.", "structure": {"cell": {"a": 18.117, "b": 3.968, "c": 7.54, "beta": 112.17}, "sites": [["Ca", "2a", 0, 0, 0], ["Ca", "4i", 0.3058, 0, 0.903], ["Ca", "4i", 0.3567, 0, 0.4696], ["Mg", "2c", 0, 0, 0.5], ["Ni", "4i", 0.1212, 0, 0.807], ["Ni", "4i", 0.4482, 0, 0.2427]], "relaxed_in": "r²SCAN", "starting_structure": "a calculated one from the Alexandria database"}, "values": {"sites": {"Ca1": {"Vzz_1e21_V_per_m2": -3.85, "asymmetry": 0.54, "isotope": "43Ca", "quadrupole_coupling_size_MHz": 3.8, "highest_NQR_line_MHz": 0.789}, "Ca2": {"Vzz_1e21_V_per_m2": -2.47, "asymmetry": 0.5, "isotope": "43Ca", "quadrupole_coupling_size_MHz": 2.44, "highest_NQR_line_MHz": 0.509}, "Ca3": {"Vzz_1e21_V_per_m2": -1.3, "asymmetry": 0.19, "isotope": "43Ca", "quadrupole_coupling_size_MHz": 1.28, "highest_NQR_line_MHz": 0.273}, "Mg": {"Vzz_1e21_V_per_m2": -2.22, "asymmetry": 0.93, "Vzz_axis": "at 14° to its shortest bond (to Ni)", "isotope": "25Mg", "quadrupole_coupling_size_MHz": 10.7, "highest_NQR_line_MHz": 2.86}, "Ni1": {"Vzz_1e21_V_per_m2": -1.05, "asymmetry": 0.81, "isotope": "61Ni", "quadrupole_coupling_size_MHz": 4.13, "highest_NQR_line_MHz": 2.28}, "Ni2": {"Vzz_1e21_V_per_m2": -0.82, "asymmetry": 0.92, "isotope": "61Ni", "quadrupole_coupling_size_MHz": 3.2, "highest_NQR_line_MHz": 1.81}}}, "ground_state": {"method": "r²SCAN", "program": "our DFT code", "energy_above_hull_meV_per_atom": 78, "magnetic_order": "none"}, "notes_on_the_results": {"notes": ["The gradient at Ni1 and Ni2 is less sure than the known error says. In our repeats of gradients over 0.3 × 10²¹ V/m² that passed our other checks, our DFT code's and VASP's sizes differed by over a quarter at 17 of 48 sites of Ni and 12 of 44 of Ir, against 4% of all others.", "At Ca1, Ca2, Ca3, Ni1 and Ni2, a coarser mesh of k-points may change the gradient by up to a quarter, or by 0.04 × 10²¹ V/m² where it is small.", "Where the asymmetry is near 1, Vzz's sign and axis say little."]}, "run_times": {"this_property": ["Our DFT code, r²SCAN single point with electric field gradients, 2 runs (10 atoms): 30 s (800 k-points) and 56 s (1,728 k-points) on 16 vCPUs (AMD EPYC)."]}}